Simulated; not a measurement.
{"material": "rutile TiO₂ with 2 Ga for Ti and 1 O vacancy in 8 formula units, in the lowest arrangement found, as a (101) film clamped to the lattice of RuO₂", "wanted": "its permittivity, soft modes and gap, as a capacitor's dielectric", "series": ["rutile TiO₂ with 2 M for Ti and 1 O vacancy in 8 formula units, in the lowest arrangement found, as a (101) film clamped to the lattice of RuO₂: M changes", "rutile TiO₂ with 2 Ga for Ti and 1 O vacancy in 8 formula units, in the lowest arrangement found, as a (hkl) film clamped to the lattice of RuO₂: the film's plane changes", "rutile TiO₂ with 2 Ga for Ti and 1 O vacancy in 8 formula units, in the lowest arrangement found, as a (101) film clamped to the lattice of an electrode: the electrode changes"], "method": "Plane-wave PAW DFT in VASP 6.6.1 (a patched build, r10), at 0 K and without spin, in a neutral periodic cell, Ti₆Ga₂O₁₅. It has a cutoff of 600 eV, mostly the GW potentials, a correction for Pulay stress, and 16 k-points, moved a quarter of a step off Γ. The learned potential PET-MAD relaxed all 16 distinct arrangements of the added and missing atoms, and the film keeps the stress-free cell's. It then searched for distortions from 33 shaken starts, and PBEsol relaxed its lowest minimum. The arrangements had two searches, of which the second and longer favoured symmetric ones, and replaced the first only if PBEsol put it 3 meV per formula unit lower. As the cell repeats, its added Ga atoms form endless rows of sites under 4.7 Å apart. Each functional relaxed the atoms and the lattice itself, and went on downhill wherever a vibration at Γ was unstable, alone or with a strain, whose stiffness was taken from the learned potential. So only distortions with this cell's period were tried. The film is a bulk cell with no surfaces, which can stretch and shear out of its plane. Its strain is counted from the stress-free cell's lattice in the same functional, with the shear that its dopants' order gives it, and is positive in tension. The electrode gives only its lattice, which is relaxed in that functional without spin. The misfit is between the two crystals' lattices, each averaged to its ideal phase's symmetry. Force constants are by central differences: along all 66 directions in PBEsol, and along the soft and polar ones (12 in r²SCAN+rVV10 and 11 in the LDA) in the others, with PBEsol's between the rest. Optical permittivities and Born charges are by perturbation theory, which VASP doesn't have for meta-GGAs. So each permittivity that is labelled r²SCAN+rVV10 has that functional's structure and forces, but PBEsol's optical part and Born charges on that structure. For fields of 1 MV/cm, the atoms are relaxed at fixed strain under the field's forces on their zero-field Born charges, with the symmetry that the field leaves. Gaps are on a finer mesh through Γ. A hybrid's is for the r²SCAN+rVV10 structure, as PBEsol's gap there plus the hybrid's change from it on a coarse mesh. The dielectric-dependent hybrid is PBE0 with its share of exact exchange set to 1 over PBEsol's mean optical permittivity there. In r²SCAN+rVV10 the force on an atom of Ga has a numerical ripple as it crosses the real-space grid. That was measured by sliding the whole crystal rigidly, at one k-point, and taken off the force constants, though some of it remains in the structure and in the values in a field. ", "definitions": "Permittivities are relative and at fixed strain, for one domain with classical ions at 0 K, and have no part from moving walls, hopping defects or carriers. a, b and c are the conventional axes of the ideal rutile structure, as this cell deforms them. Where it shears them, values along a, b and c are along the three perpendicular directions that lie nearest to them. A mean is a third of the trace. A numerical range is for every force constant being 0.1 eV/Å² stiffer or softer, and a permittivity is given as over a value where a direction that carries a dipole is too flat to resolve. The permittivity between two fields is the change in electric displacement over the change in field, each applied to the relaxed cell. An axis's soft mode is the lowest transverse vibration that gives at least a tenth of the ions' permittivity along it, or else the one that gives most. Where several give about a tenth, a slight change in the forces can change which that is. Even with no strain, a film's plane can split equal vibrations, and so their share. A negative frequency is an imaginary one. A polar distortion is one that allows a polarisation which the ions on their ideal sites wouldn't, and may be only a dopant's off-centring. Shifts are from the nearest ideal sites, less the anions' mean shift. Their polarisation has no part from the electrons, and includes that of the atoms that move around a dopant or vacancy, which isn't ferroelectricity. Space groups hold within 0.012 Å, and coordinations are Hoppe's effective ones. A cell's framework is the bonds of the cations on Ti's sites, up to 1.3 times each one's mean length. The cell counts as its phase while it keeps most of the ideal framework's bonds, gains few others, and keeps roughly its shape, so it may be tilted, distorted, or rebuilt around a dopant.", "known_errors": ["Against measurements, where the first method is judged by marks that were set beforehand. In these checks alone, a cell with any polar distortion counts as having a 1/ε of 0, since none of the measured crystals is ferroelectric.", "1/ε of rutile, anatase, SnO₂ and GeO₂ at room temperature, in r²SCAN+rVV10, PBEsol and the LDA: 7 values are off by a mean 27%, 31% and 21%, or with signs −23%, −31% and −19% (mark 20%). That misses.", "1/ε of rutile, titanates and BaZrO₃ under 50 K, in r²SCAN+rVV10, PBEsol and the LDA: 6 values are off by a mean 32%, 49% and 31%, or with signs −27%, −49% and −2.7% (mark 20%). That misses.", "1/ε between undoped oxides or their axes, in r²SCAN+rVV10, PBEsol and the LDA: 20 changes are off by 23%, 24% and 26% of their mean size (mark 50%); the sign is right in 20, 20 and 20 of 20 (mark 80%). That passes. Scored again afterwards, with each polar cell's own permittivity: 20 changes are off by 24%, 26% and 26% of their mean size; the sign is right in 20, 19 and 20 of 20.", "1/ε with doping or alloying, in rutile, perovskites and MgO, where Al in rutile has only a sign, in r²SCAN+rVV10, PBEsol and the LDA: 7 changes are off by 132%, 122% and 136% of their mean size (mark 50%); the sign is right in 8, 5 and 7 of 10 (mark 80%). That misses. Scored again afterwards, with each polar cell's own permittivity: 7 changes are off by 62%, 72% and 63% of their mean size; the sign is right in 8, 6 and 7 of 10.", "Anatase's soft mode under strain, with no measurement on strained rutile, in r²SCAN+rVV10, PBEsol and the LDA: 3 changes are off by 113%, 121% and 62% of their mean size (mark 50%); the sign is right in 3, 3 and 3 of 3 (mark 100%). That misses.", "SrTiO₃'s permittivity between ±1 MV/cm at room temperature, from a fit that is probably extrapolated, and which of two directions in rutile a field lowers more, in r²SCAN+rVV10, PBEsol and the LDA: 1 value is off by 39%, 54% and 17%, or with signs 39%, 54% and 17% (mark 30%); the sign is right in 1, 1 and 1 of 1 (mark 100%). That misses.", "Undoped oxides' soft modes at room temperature, in r²SCAN+rVV10, PBEsol and the LDA: 11 values are off by a mean 17%, 27% and 15%, or with signs −14%, −27% and −9% (mark 15%). That misses.", "Lattice constants from rutile to RuO₂, IrO₂ and SnO₂, in r²SCAN+rVV10, PBEsol and the LDA: 6 changes are off by 10%, 17% and 16% of their mean size (mark 20%); the sign is right in 6, 6 and 6 of 6 (mark 100%). That passes.", "Undoped oxides' lattice constants at room temperature, in r²SCAN+rVV10, PBEsol and the LDA: 12 values are off by a mean 0.2%, 0.3% and 1.2%, or with signs −0.2%, −0.3% and −1.2% (mark 0.5%). That passes.", "Undoped oxides' optical permittivity, which for the first method is PBEsol's on its structure, in r²SCAN+rVV10, PBEsol and the LDA: 7 values are off by a mean 15%, 16% and 15%, or with signs 15%, 16% and 15% (mark 10%). That misses.", "Undoped oxides' gaps, mostly optical ones, in HSE06, the dielectric-dependent hybrid, r²SCAN+rVV10, PBEsol and the LDA: 18 values are off by a mean 8%, 6%, 29%, 42% and 40%, or with signs −2.6%, 3.0%, −29%, −42% and −40% (mark 10%); 11 changes are off by 38%, 20%, 38%, 48% and 43% of their mean size (mark 50%); the sign is right in 10, 11, 10, 9 and 10 of 11 (mark 80%). That passes.", "Undoped rutile TiO₂ is much too soft here. Its permittivity in r²SCAN+rVV10 is about 270 along a and 440 along c, against a measured 90 and 167 at room temperature, and 115 and 251 at 4 K (Samara and Peercy). So it probably turns polar too readily with strain or dopants. In PBEsol even the stress-free crystal distorts, by its vibration at (½, ½, ¼), which the real one doesn't.", "A ferroelectric cell's permittivity is that of one frozen domain. So a dopant or strain that makes it more polar can lower it here, and yet raise it at room temperature, by bringing the Curie point nearer. No such permittivity has a check against measurements.", "A finer k-mesh moved a soft mode's force constant by up to 0.1 eV/Å² in rutile, anatase and SrTiO₃, which is about 3% of a permittivity of 100, and 30% of one of 1,000. Equivalent axes can differ by as much. Four cases were repeated whole on finer meshes, which moved their gaps by under 1%.", "In the first 63 repeats in Quantum ESPRESSO, with other potentials, PBEsol's 1/ε differed by a median 3%. Soft crystals differed more: KTaO₃'s permittivity was about 330 here and 2,500 there, and BaO's 109 and 75.", "A doped cell is one arrangement, and not an average over them. So the arrangement, and the cell's shape, can decide the sign of a change, and of a trend with the share.", "The learned potential slightly favours polar forms. Of the first 135 cells that were searched again from another seed, two ended lower, by 1 and 4 meV per formula unit. "], "doubts": ["Some of these results are doubtful; see the notes after them."], "static_permittivity_normal_to_the_film": {"r²SCAN+rVV10": 74.6, "PBEsol": 84.3, "LDA": 75.4}, "static_permittivity_along_a_b_c": {"r²SCAN+rVV10": [97.0, 76.4, 52.2], "PBEsol": [107, 77.7, 57.3], "LDA": [101, 79.7, 51.2]}, "mean_static_permittivity": {"r²SCAN+rVV10": 75.2, "PBEsol": 80.8, "LDA": 77.1}, "principal_static_permittivities": {"r²SCAN+rVV10": [49.1, 73.3, 103], "PBEsol": [52.5, 77.2, 113], "LDA": [47.9, 71.3, 112]}, "optical_permittivity_along_a_b_c": {"PBEsol on the r²SCAN+rVV10 structure": [6.28, 6.07, 7.01], "PBEsol": [6.23, 5.98, 6.97], "LDA": [6.3, 6.1, 7.04]}, "normal to the film": {"static_permittivity's_numerical_range": {"r²SCAN+rVV10": [71.7, 78.0], "PBEsol": [80.3, 89.1], "LDA": [72.2, 79.4]}, "permittivity_between_fields_of_±1_MV_per_cm": {"r²SCAN+rVV10": 74.6, "PBEsol": 86.4, "LDA": 74.8}, "polarisation_gained_in_each_field_uC_per_cm2": {"r²SCAN+rVV10": [6.86, 6.17], "PBEsol": [8.24, 6.88], "LDA": [6.89, 6.19]}, "energy_stored_in_each_field_J_per_cm3": {"r²SCAN+rVV10": [3.47, 3.03], "PBEsol": [4.23, 3.35], "LDA": [3.45, 3.03]}}, "soft_mode_along_a_b_c_per_cm": {"r²SCAN+rVV10": [69, 69, 141], "PBEsol": [66, 66, 133], "LDA": [69, 69, 139]}, "its_share_of_the_ions'_permittivity": {"r²SCAN+rVV10": [0.13, 0.12, 0.19], "PBEsol": [0.24, 0.18, 0.22], "LDA": [0.32, 0.33, 0.12]}, "the_cell's_lowest_and_highest_optical_vibration_per_cm": {"PBEsol": [66, 842]}, "gap_eV": {"r²SCAN+rVV10": 2.47, "PBEsol": 2.07, "LDA": 2.05, "HSE06": 3.71, "dielectric-dependent hybrid": 3.54}, "dielectric-dependent_hybrid's_share_of_exact_exchange": 0.155, "space_group": {"r²SCAN+rVV10": "P1, whose arrangement is itself polar", "PBEsol": "P1, whose arrangement is itself polar", "LDA": "P1, whose arrangement is itself polar"}, "a_b_c_A": {"r²SCAN+rVV10": [4.6, 4.467, 2.988], "PBEsol": [4.606, 4.468, 2.985], "LDA": [4.569, 4.431, 2.96]}, "angles_deg": {"r²SCAN+rVV10": [89.9, 88.8, 88.3], "PBEsol": [90.0, 88.5, 88.3], "LDA": [89.9, 88.7, 88.3]}, "volume_per_formula_unit_A3": {"r²SCAN+rVV10": 30.67, "PBEsol": 30.7, "LDA": 29.95}, "mean_polar_shift_of_Ti_along_a_b_c_A": {"r²SCAN+rVV10": [0.049, 0.058, -0.065], "PBEsol": [0.043, 0.065, -0.069], "LDA": [0.05, 0.056, -0.066]}, "polarisation_of_the_ions'_shifts_by_formal_charges_uC_per_cm2": {"r²SCAN+rVV10": 10.8, "PBEsol": 11.5, "LDA": 10.9}, "as_a_film": {"normal_along_a_b_c": [0.54, -0.01, 0.84], "electrode's_a_c_A": {"r²SCAN+rVV10": [4.466, 3.106], "PBEsol": [4.466, 3.094], "LDA": [4.43, 3.077]}, "strain_of_a_c_that_sets_the_plane_percent": {"r²SCAN+rVV10": [-2.5, 4.45], "PBEsol": [-2.78, 4.24], "LDA": [-2.62, 4.46]}, "mean_stress_in_the_plane_GPa": {"r²SCAN+rVV10": -4.4, "PBEsol": -4.9, "LDA": -4.7}, "energy_over_the_stress-free_cell_meV_per_formula_unit": {"r²SCAN+rVV10": 13.0, "PBEsol": 16.6, "LDA": 14.3}}, "what_explains_them_in_r²SCAN+rVV10": {"by_element": {"Ga": {"mean_bond_A": 1.914, "shortest_bond_A": 1.869, "coordination": 5.0, "largest_shift_A": 0.35, "mean_PBEsol_born_charge_along_a_b_c_e": [3.29, 3.18, 3.99]}, "Ti": {"mean_bond_A": 1.934, "shortest_bond_A": 1.747, "coordination": 5.7, "largest_shift_A": 0.29, "mean_PBEsol_born_charge_along_a_b_c_e": [6.01, 5.73, 6.64]}, "O": {"largest_shift_A": 0.25, "mean_PBEsol_born_charge_along_a_b_c_e": [-2.84, -2.72, -3.19]}}, "framework's_bonds": {"ideal": 45, "lost": 0, "new": 0}, "cations_on_the_sites_beside_each_anion_vacancy": ["Ga Ga Ti"], "valence_edge": {"over_the_mean_potential_at_the_oxygen_cores_eV": 122.69, "elements'_shares": {"O": 0.99}}, "conduction_edge": {"over_the_mean_potential_at_the_oxygen_cores_eV": 125.16}}, "changes": {"from": "rutile TiO₂ with 2 Ga for Ti and 1 O vacancy in 8 formula units, in the lowest arrangement found, stress-free", "1000 over the mean static permittivity": {"r²SCAN+rVV10": 7.6, "PBEsol": 1.8, "LDA": 3.2, "methods_agree_on_the_sign": "yes"}, "the gap, in eV": {"r²SCAN+rVV10": 0.02, "PBEsol": 0.0, "LDA": 0.02, "HSE06": 0.02, "dielectric-dependent hybrid": 0.0, "methods_agree_on_the_sign": "too close to tell"}}, "r²SCAN+rVV10_structure": {"cell_A": [[4.669, 4.527, -0.105], [4.527, -4.406, -0.122], [-4.873, -0.052, -5.855]], "fractional_positions": {"Ga": "0.3842 0.8589 0.7216; 0.9425 0.9990 0.9973", "Ti": "0.1366 0.6213 0.2540; 0.8778 0.3868 0.7722; 0.2675 0.2400 0.4970; 0.6706 0.1451 0.2854; 0.7676 0.7504 0.5025; 0.4921 0.5049 0.9944", "O": "0.3767 0.1762 0.7462; 0.3622 0.5731 0.7491; 0.0526 0.7518 0.4929; 0.4509 0.7366 0.4845; 0.1186 0.3131 0.2413; 0.1250 0.9280 0.2438; 0.1967 0.4947 0.0010; 0.8745 0.0732 0.7552; 0.8858 0.6850 0.7553; 0.5601 0.2589 0.5019; 0.9583 0.2507 0.5097; 0.6237 0.4251 0.2453; 0.6567 0.9942 0.0014; 0.6123 0.8253 0.2479; 0.8019 0.5077 0.0000"}}, "notes_on_the_results": {"doubts": ["The dopants have one of several orientations to the film, the same at every strain. In the stress-free cell, PBEsol's permittivity is 77.1 normal to this plane, and 63.0 to 86.5 over the planes that are equivalent without dopants or distortions.", "Since the film keeps the shear of its dopants' order, lengths in its plane differ by up to 1.3% in r²SCAN+rVV10 from those of an unsheared film on that electrode, whose permittivity could differ by tens of percent."]}, "run_times": ["a search with the learned potential PET-MAD, 3 runs (12 to 23 atoms): 31 to 83 s each on 16 vCPUs (AMD EPYC, Intel Xeon).", "a search with the learned potential PET-MAD (23 atoms): 175 s on 32 vCPUs (AMD EPYC).", "PBEsol relaxation in VASP, 11 runs (12 to 23 atoms): 149 to 576 s each on 16 vCPUs (AMD EPYC, Intel Xeon).", "PBEsol forces on displaced atoms in VASP, 20 runs (23 atoms): 584 to 1,395 s each on 16 vCPUs (AMD EPYC, Intel Xeon).", "r²SCAN+rVV10 relaxation in VASP, 5 runs (12 to 23 atoms): 757 to 1,491 s each on 16 vCPUs (AMD EPYC, Intel Xeon).", "PBEsol permittivity and Born charges by perturbation theory in VASP, 4 runs (23 atoms): 831 to 1,262 s each on 16 vCPUs (AMD EPYC, Intel Xeon).", "r²SCAN+rVV10 forces on displaced atoms in VASP, 15 runs (23 atoms): 464 to 1,216 s each on 16 vCPUs (AMD EPYC, Intel Xeon).", "r²SCAN+rVV10 forces on a crystal that slides across the grid in VASP, 4 runs (23 atoms): 608 to 1,811 s each on 16 vCPUs (AMD EPYC, Intel Xeon).", "r²SCAN+rVV10 relaxation under constant forces in VASP, 6 runs (23 atoms): 1,187 to 1,946 s each on 16 vCPUs (AMD EPYC, Intel Xeon).", "PBEsol relaxation under constant forces in VASP, 4 runs (23 atoms): 336 to 706 s each on 16 vCPUs (AMD EPYC).", "LDA relaxation in VASP, 3 runs (12 to 23 atoms): 286 to 571 s each on 16 vCPUs (AMD EPYC).", "LDA forces on displaced atoms in VASP, 3 runs (23 atoms): 623 to 1,053 s each on 16 vCPUs (AMD EPYC).", "LDA permittivity and Born charges by perturbation theory in VASP, 2 runs (23 atoms): 609 to 772 s each on 16 vCPUs (AMD EPYC, Intel Xeon).", "LDA relaxation under constant forces in VASP, 4 runs (23 atoms): 279 to 398 s each on 16 vCPUs (AMD EPYC).", "r²SCAN+rVV10 levels on a fine mesh in VASP (23 atoms): 673 s on 16 vCPUs (AMD EPYC).", "PBEsol levels on a fine mesh in VASP, 3 runs (23 atoms): 160 to 405 s each on 16 vCPUs (AMD EPYC, Intel Xeon).", "LDA levels on a fine mesh in VASP (23 atoms): 220 s on 16 vCPUs (AMD EPYC).", "HSE06 single point in VASP, 2 runs (23 atoms): 617 to 769 s each on 32 vCPUs (AMD EPYC).", "dielectric-dependent hybrid single point in VASP (23 atoms): 392 s on 32 vCPUs (Intel Xeon)."]}